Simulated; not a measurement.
{"formula": "CsErZnSe3", "space_group": "Cmcm", "property": "relaxed structure and ground state", "method": {"name": "SCAN", "program": "VASP 6.6.1", "in_general": "The crystal is relaxed with density functional theory in VASP, a plane-wave PAW code, using SCAN, a meta-GGA functional, with spin. DFT starts from a learned potential's guess (PET-MAD or PET-OMat) where that lies near the starting structure, and from the starting structure too where the guess goes far. A few collinear magnetic orders are tried wherever a moment survives, and the relaxation keeps the starting symmetry unless such an order lowers it. All this is at 0 K, for perfectly ordered crystals, without zero-point energy, spin–orbit coupling, a Hubbard U or long-range dispersion forces. VASP gives the energies, forces and stresses, and our own optimiser moves the atoms and the cell, with the stress corrected for the finite cutoff.", "caveats": ["Holding 4f in the core can leave false steps in formation energy against La and Lu, which keep it in the valence. We haven't measured them in SCAN. A frozen 4f shell overstates the lanthanides' contraction. In our r²SCAN tests against measured cells, insulators' volumes were typically 2% too large with Pr or Nd and 1 to 2% too small with Dy to Tm, against 0.5% too large with Y, La or Lu.", "Our PAW files hold the 4f electrons of Er in the core, as those of a trivalent ion, so its 4f moments and levels are left out unless a method treats that shell by name."]}, "notes": ["Er is calculated as trivalent, with its 4f electrons held in the core, so their moment and levels are left out.", "Holding 4f in the core can leave false steps in formation energy against La and Lu, which keep it in the valence. We haven't measured them in SCAN. A frozen 4f shell overstates the lanthanides' contraction. In our r²SCAN tests against measured cells, insulators' volumes were typically 2% too large with Pr or Nd and 1 to 2% too small with Dy to Tm, against 0.5% too large with Y, La or Lu."], "values": {"volume_Å3_per_atom": 29.69, "density_g_per_cm3": 5.62, "formation_energy_eV_per_atom": -1.595, "band_gap_eV": 2.61, "least_direct_gap_eV": 2.61, "magnetic_order_without_4f_moments": "none"}, "structure": {"cell": {"a": 4.108, "b": 16.025, "c": 10.826}, "sites": [["Cs", "4c", 0, 0.2579, 0.25], ["Er", "4a", 0, 0, 0], ["Zn", "4c", 0, 0.5393, 0.25], ["Se", "4c", 0, 0.9462, 0.25], ["Se", "8f", 0, 0.3842, 0.5573]], "relaxed_in": "SCAN", "starting_structure": "a measured one from the Crystallography Open Database", "before_relaxation": {"space_group": "Cmcm", "cell": {"a": 4.117, "b": 15.816, "c": 10.857}, "sites": [["Cs", "4c", 0, 0.2589, 0.25], ["Er", "4a", 0, 0, 0], ["Zn", "4c", 0, 0.5405, 0.25], ["Se", "4c", 0, 0.9456, 0.25], ["Se", "8f", 0, 0.3819, 0.5566]]}}, "measured": ["Measured at 153 K: a = 4.117 Å, b = 15.816 Å and c = 10.857 Å (Mitchell et al., Inorganic Chemistry, 2002; COD 4317674). The relaxed volume is 0.8% larger. In the measured cell, the relaxed fractional coordinates put every atom within 0.04 Å of its measured place."], "notes_on_the_results": {"notes": ["Relaxed CsErZnSe₃: space group Cmcm, 12 atoms in the primitive cell, 29.69 Å³ per atom, 5.62 g/cm³", "Neighbours: Cs has 8 Se (2 at 3.65, 4 at 3.71 and 2 at 3.89 Å). Er has 6 Se at 2.84 Å [ErSe₆ octahedron]. Zn has 4 Se (2 at 2.42 and 2 at 2.54 Å) [ZnSe₄ tetrahedron, angles 107 to 119°]. Se1 has 2 Zn at 2.54 Å (108° apart), 2 Er at 2.84 Å and 2 Cs at 3.65 Å. Se2 has 1 Zn at 2.42 Å, 2 Er at 2.84 Å and 3 Cs (2 at 3.71 and 1 at 3.89 Å). The shortest Er–Zn distance is 3.46 Å.", "Formation energy: −1.595 eV per atom, from bcc Cs (space group Im-3m), hcp Er (space group P6_3/mmc, with weak ferromagnetic 5d moments in SCAN), hcp Zn (space group P6_3/mmc) and trigonal Se (space group P3_121).", "Magnetism: no moments survive from a start with parallel spins. Er's 4f moment is left out, since its 4f electrons are held in the core.", "Band gap (SCAN): 2.61 eV, direct, at Γ. The conduction bands are as low at the zone-boundary point k = (0, 1, 0), to within 0.01 eV. Here k is in the reciprocal axes of the conventional cell."]}, "run_times": {"this_calculation": ["The learned potential PET-OMat, first guess at the structure, which DFT may not use (12 atoms): 10 s on 4 vCPUs (AMD EPYC).", "VASP, SCAN single point (12 atoms, 20 k-points, spin-polarised, light settings): 7.2 min on 4 vCPUs (Intel Xeon).", "VASP, SCAN single point (12 atoms, 81 k-points): 2.3 min on 16 vCPUs (AMD EPYC).", "The learned potential PET-OMat, finite-difference Hessian to precondition DFT's relaxation (12 atoms): 15 s on 4 vCPUs (AMD EPYC).", "VASP, SCAN relaxation (12 atoms, 20 k-points, 3 steps): 6.6 min on 16 vCPUs (AMD EPYC).", "VASP, SCAN single point with band energies (12 atoms, 48 k-points, bands at 57 k-points): 6.5 min on 16 vCPUs (AMD EPYC).", "Together these used 4.6 vCPU-hours."]}}